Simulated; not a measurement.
{"formula": "LaMn2GeSi", "space_group": "I4mm", "property": "magnetic ground state among collinear orders", "method": {"name": "r²SCAN", "program": "dft", "known_error": "On metals of V to Ni other than oxides and halides in our tests, it told rightly whether a magnet has a net moment or is an antiferromagnet in 82 of 96, made strong magnets' net moments 14% too large on average, and gave moments to 13 of 22 that have no magnetic order. Its competing phases and elements may have used any of our builds. Put on one zero, their energies agreed within 0.13 meV per atom in nine of ten, but about one magnetic run in fifty ended in another state."}, "notes": ["The moments are spins alone, and a site's is that within a sphere whose radius is about 0.4 of its atom's shortest bond.", "Plain r²SCAN's moments in the antiferromagnetic metals that we tested were about right where the measured ones are large, but 1 to 2 μB too high where those are about 2 μB or less. Plain r²SCAN also gives moments, small or large, to many metals that have no magnetic order.", "r²SCAN's large moments on Mn made several metals' volumes over 5% too large in our tests."], "caution": "Some of these results are doubtful; see the notes after them.", "structure": {"cell": {"a": 4.208, "c": 10.798}, "sites": [["La", "2a", 0, 0, 0], ["Mn", "4b", 0, 0.5, 0.2468], ["Ge", "2a", 0, 0, 0.3817], ["Si", "2a", 0, 0, 0.6206]], "relaxed_in": "r²SCAN", "starting_structure": "a calculated one from the Open Quantum Materials Database"}, "values": {"magnetic_order": "antiferromagnetic", "kind_of_order_is_decided_in_this_method": true, "net_moment_μB_per_formula_unit": 0.0, "site_moments_μB": {"Mn": [3.63, -3.63, 3.6, -3.6]}, "list_of_orders": [{"order": "the ground state's order (spins opposed in all of the Mn–Mn pairs at 2.99 Å and half at 5.45 Å)", "energy_meV_per_magnetic_atom": -114}, {"order": "spins opposed in all of the Mn–Mn pairs at 2.99 Å and all at 5.45 Å", "energy_meV_per_magnetic_atom": -107}, {"order": "spins opposed in all of the Mn–Mn pairs at 2.99 Å and none at 5.45 Å", "energy_meV_per_magnetic_atom": -95}, {"order": "spins opposed in half of the Mn–Mn pairs at 2.99 Å and half at 5.45 Å", "energy_meV_per_magnetic_atom": -18.6}, {"order": "parallel spins", "energy_meV_per_magnetic_atom": 0}]}, "ground_state": {"method": "r²SCAN", "program": "dft", "energy_above_hull_meV_per_atom": 2}, "notes_on_the_results": {"notes": ["By their coarse meshes of k-points, the list's energies can be several meV off.", "Spins are opposed in all of the Mn–Mn pairs at 2.98 Å and in none at 4.21 Å.", "This is the lowest state found from nine collinear starts. The list's distances and energies, per Mn, are from rougher runs with fewer k-points, on the structure relaxed from parallel spins. With the two compared states relaxed and with the full k-points, this state lies 125 meV per Mn below parallel spins. The list leaves out further states, from −9.7 up.", "In its magnetic order, a distortion shifts atoms by up to 0.03 Å, which is averaged out in the structure that is given."]}}